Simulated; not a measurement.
{"formula": "La2MnCu3Ge4", "space_group": "P-4m2", "property": "band gap", "method": {"name": "HSE06, without phonons or spin–orbit coupling", "program": "dft", "known_error": "In our tests HSE06 closed several narrow gaps, of up to 0.3 eV, and an optical one of 0.75 eV. A zero can also be false where the real crystal has a lower symmetry."}, "notes": ["The remaining notes are on the crystal's structure and ground state.", "r²SCAN can give a metal moments that are too large, or that the real one lacks, and can choose the wrong order."], "values": {"band_gap_eV": 0.0}, "structure": {"cell": {"a": 4.268, "c": 10.198}, "sites": [["La", "2g", 0, 0.5, 0.2565], ["Mn", "1a", 0, 0, 0], ["Cu", "1b", 0.5, 0.5, 0], ["Cu", "2g", 0, 0.5, 0.6237], ["Ge", "1c", 0.5, 0.5, 0.5], ["Ge", "1d", 0, 0, 0.5], ["Ge", "2g", 0, 0.5, 0.8644]], "relaxed_in": "r²SCAN", "starting_structure": "a calculated one from the Alexandria database"}, "ground_state": {"method": "r²SCAN", "program": "dft", "energy_above_hull_meV_per_atom": 30, "band_gap_eV": 0.0, "magnetic_order": "ferromagnetic"}, "notes_on_the_results": {"notes": ["Neither spin has a gap at the Fermi level in HSE06."]}, "run_times": {"this_property": ["HSE06 single point with band energies (10 atoms, 147 k-points, bands at 11 k-points, spin-polarised): 69 s on 16 vCPUs (AMD EPYC).", "HSE06 single point (10 atoms, 147 k-points, spin-polarised): 58 s on 16 vCPUs (AMD EPYC).", "Together these used 34 vCPU-minutes."]}}